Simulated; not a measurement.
{"formula": "BiPa3S8", "space_group": "R-3m", "property": "relaxed structure and formation energy", "method": {"name": "r²SCAN+rVV10", "program": "dft", "known_error": "On compounds of Pa to Cm in our tests, with or without rVV10, it missed over 50 measured formation enthalpies by 0.07 to 0.08 eV per atom and 147 volumes by 2.2% on average. Its competing phases and elements may have used any of our builds. Put on one zero, their energies agreed within 0.13 meV per atom in nine of ten, but about one magnetic run in fifty ended in another state."}, "notes": ["A learned potential took the relaxation's first steps, and DFT finished it. No distortion of lower symmetry was looked for, except any that an order of spins or orbitals brings, so the crystal may be unstable against one.", "The values with spin–orbit coupling rest on a further run, with no atom moved and the spins started along c. All the others leave it out. With Pa to Cm we haven't tested the coupling's effect on the formation energy against measurement, and it can differ much between functionals and between programs.", "The hull is built from a list of measured and predicted phases of these elements, in the same method. Most of those were relaxed by a learned potential and then loosely by DFT, which in a few left the potential's cell as it was.", "In our tests the cohesive energies of Th to Cm missed by up to 1 eV per atom.", "Without spin–orbit coupling, which lowers free atoms of Tl, Pb, Bi and Po, the cohesive energy is too high.", "The states at the Fermi level are averaged over about 0.1 eV.", "A label such as S1 counts that element's sites, in the structure's order.", "Our list of phases has no other structure of this formula, so none was compared.", "Few compounds of Pa have been made, so a missing competing phase is likelier than usual.", "A partly filled 5f shell has several states in r²SCAN, and a calculation can end in one that is up to 0.1 eV per atom above the lowest, with another gap and another ranking of the magnetic orders.", "The moments on protactinium are the spins alone, without the orbital moment, which opposes the spin and is usually as large or larger. The real moments on protactinium, and their order, may be quite different, or they may vanish.", "Protactinium has no stable isotope, so this crystal is radioactive.", "r²SCAN puts the filled 5f levels of protactinium too high and the empty ones too low, which can close a gap, and then makes its magnetic order unreliable.", "r²SCAN+rVV10 can give a metal moments that are too large, or that the real one lacks, and can choose the wrong order."], "caution": "Some of these results are doubtful; see the notes after them.", "values": {"formation_energy_eV_per_atom": -1.457, "energy_above_hull_meV_per_atom": 129, "cohesive_energy_eV_per_atom": 5.44, "band_gap_eV": 0.0, "states_at_fermi_level_per_eV_per_atom": 0.48, "unenhanced_sommerfeld_coefficient_mJ_per_K2_per_mol_of_atoms": 1.14, "density_g_per_cm3": 5.23, "volume_Å3_per_atom": 30.65, "magnetic_order": "ferrimagnetic", "kind_of_order_is_decided_in_this_method": false, "net_moment_μB_per_formula_unit": 0.24, "formation_energy_with_spin_orbit_eV_per_atom": -1.437, "band_gap_with_spin_orbit_eV": 0.0, "states_at_fermi_level_with_spin_orbit_per_eV_per_atom": 0.54, "dimensions_of_bonding": 3, "is_polar": false, "nearest_neighbours_Å": {"Pa–S": 2.7, "Bi–S": 2.81}, "neighbours": {"Bi": "6 S at 2.81 Å [BiS₆ octahedron, angles 84 to 96°]", "Pa": "6 S (4 at 2.70 and 2 at 2.73 Å) [PaS₆ octahedron, angles 84 to 96°]", "S1": "3 Pa at 2.73 Å", "S2": "2 Pa at 2.70 Å and 1 Bi at 2.81 Å"}, "lowest_mixture_of_other_formulas": [{"formula": "Pa2S5", "space_group": "C2/c", "share_of_atoms": 0.875, "formation_energy_eV_per_atom": -1.776, "structure_is_from": "Alexandria"}, {"formula": "Bi2S3", "space_group": "Pnma", "share_of_atoms": 0.069, "formation_energy_eV_per_atom": -0.454, "structure_is_from": "the Materials Project"}, {"formula": "Bi", "share_of_atoms": 0.056}], "energy_above_that_mixture_meV_per_atom": 129}, "structure": {"cell": {"a": 8.084, "c": 19.497}, "sites": [["Bi", "3a", 0, 0, 0], ["Pa", "9d", 0.5, 0, 0.5], ["S", "6c", 0, 0, 0.2391], ["S", "18h", 0.1557, 0.8443, 0.091]], "relaxed_in": "r²SCAN+rVV10", "before_relaxation": {"source": "a calculated one from the Alexandria database", "space_group": "R-3m", "cell": {"a": 8.141, "c": 19.911}, "sites": [["Bi", "3a", 0, 0, 0], ["Pa", "9d", 0.5, 0, 0.5], ["S", "6c", 0, 0, 0.2356], ["S", "18h", 0.1531, 0.8469, 0.0927]]}}, "notes_on_the_results": {"notes": ["Through its 6 S, Bi shares edges with 6 Pa. Through its 6 S, Pa shares edges with 2 Bi and 4 Pa.", "The formation energy is relative to rhombohedral Bi, tetragonal Pa and orthorhombic S₈.", "The magnetic order is undecided, since the lowest states are too close to rank with confidence.", "The pattern of the opposed spins is in doubt, since the order that was lowest in rougher runs seems to lack a change of structure by which the ground state gained.", "A distortion to a lower symmetry strains the crystal by up to 1.3% and shifts atoms by up to 0.06 Å, which is averaged out in the structure that is given. Before that averaging, 2/3 of Pa has 6 S (4 at 2.69 and 2 at 2.72 Å) and 1/3 has 6 S (4 at 2.72 and 2 at 2.74 Å)."]}, "run_times": {"relaxation_and_ground_state": ["The learned potential PET-MAD, first guess at the structure, which DFT may not use (12 atoms): 13 s on 4 vCPUs (AMD EPYC).", "r²SCAN+rVV10 single point (12 atoms, 3×3×3 k-mesh, spin-polarised): 78 s on 4 vCPUs (Intel Xeon).", "r²SCAN+rVV10 relaxation, 5 runs (spin-polarised): from 15 s (12 atoms, 5×5×5 k-mesh, 5 steps) to 11 min (24 atoms, 64 k-points, 10 steps) on 16 vCPUs (Intel Xeon), summing to 23 min.", "r²SCAN+rVV10 single point (12 atoms, 5×5×5 k-mesh, light settings): 15 s on 4 vCPUs (Intel Xeon).", "r²SCAN+rVV10 single point, 14 runs (spin-polarised): from 10 s (12 atoms, 5×5×5 k-mesh, light settings) to 2.0 min (24 atoms, 108 k-points) on 16 vCPUs (Intel Xeon), summing to 11 min.", "r²SCAN+rVV10 single point with band energies, 2 runs (12 atoms, 252 k-points, spin-polarised): 1.8 min (bands at 14 k-points) and 2.3 min (bands at 322 k-points) on 16 vCPUs (Intel Xeon).", "r²SCAN+rVV10 single point with density of states (12 atoms, 60 k-points, 480-point k-mesh for the density of states, spin-polarised): 71 s on 16 vCPUs (Intel Xeon).", "r²SCAN+rVV10+SOC single point with density of states (12 atoms, 60 k-points, 480-point k-mesh for the density of states): 4.6 min on 16 vCPUs (Intel Xeon).", "Together these used 12 vCPU-hours."]}}